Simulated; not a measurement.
{"formula": "Sr2SiTe2S2", "space_group": "P2_1/m", "property": "band gap under pressure", "method": {"name": "r²SCAN+rVV10, from cells of slightly less and more volume with the shape and atoms relaxed, at 0 K", "program": "dft", "known_error": "In our tests of r²SCAN on nine mostly stiff crystals without moments, the gap's dE/d ln V was on average 1.0 eV from the measured one and its dE/dP 7 meV per GPa, though a soft crystal's error per GPa can be many times that."}, "notes": ["The slopes leave out spin–orbit coupling, which can change them.", "The remaining notes are on the crystal's structure and ground state.", "The gap in r²SCAN+rVV10 is typically 20 to 30% too narrow, by our tests."], "structure": {"cell": {"a": 7.127, "b": 6.79, "c": 8.57, "beta": 107.42}, "sites": [["Sr", "2e", 0.2045, 0.25, 0.05], ["Sr", "2e", 0.217, 0.25, 0.5551], ["Si", "2e", 0.7834, 0.25, 0.6945], ["Te", "2e", 0.6057, 0.25, 0.9052], ["Te", "2e", 0.6044, 0.25, 0.3969], ["S", "4f", 0.0197, 0.5058, 0.2555]], "relaxed_in": "r²SCAN+rVV10", "starting_structure": "a guess, made by putting other elements into another crystal's structure, and relaxing or resizing it with learned potentials"}, "values": {"gap_slope_with_pressure_meV_per_GPa": -110, "gap_slope_with_log_volume_eV": 4.05, "least_direct_gap_slope_with_log_volume_eV": 2.43, "hydrostatic_bulk_modulus_GPa": 36.7}, "ground_state": {"method": "r²SCAN+rVV10", "program": "dft", "energy_above_hull_meV_per_atom": 0, "band_gap_eV": 1.32, "band_gap_with_spin_orbit_eV": 1.24, "magnetic_order": "none"}, "notes_on_the_results": {"notes": ["With 2% less and more volume (steps of 0.02 in ln V), and the shape and atoms relaxed, the pressure changes by +0.77 and −0.70 GPa, which is a bulk modulus of 36.7 GPa. Each 1% of volume changes a by 0.35%, b by 0.30% and c by 0.35%, and the angles too.", "The r²SCAN+rVV10 gap changes by −83 meV when squeezed and by +79 meV when stretched, so dE/d ln V is 4.05 eV and dE/dP is −110.3 meV per GPa.", "The least direct gap changes by −50 meV when squeezed and by +47 meV when stretched, so its dE/d ln V is 2.43 eV and its dE/dP is −66.3 meV per GPa."]}, "run_times": {"this_property": ["r²SCAN+rVV10 relaxation in a fixed cell, 7 runs (14 atoms, 96 k-points): from 20 s (4 steps) to 38 s (5 steps) on 16 vCPUs (AMD EPYC), summing to 3.0 min.", "r²SCAN+rVV10 single point with band energies, 3 runs (14 atoms, 24 k-points): from 7 s (bands at 38 k-points) to 11 s (bands at 51 k-points) on 16 vCPUs (AMD EPYC), summing to 27 s.", "Together these used 55 vCPU-minutes."]}}